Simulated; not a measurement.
{"formula": "Ag2GaAlTe4", "space_group": "I-4", "property": "point defect", "of": {"defect": "Ga on Ag's site", "site": ["Ag", "2a", 0, 0, 0]}, "method": {"name": "r²SCAN+rVV10 supercell at one k-point, searched from several starting structures in PBEsol, corrected for its size, and set against HSE06's band edges", "program": "VASP 6.6.1, with our DFT code for the band edges and the permittivity, and pydefect 0.10.1 for the correction", "known_error": "This sort of defect wasn't checked systematically, but donors' levels deeper than 0.1 eV were 0.4 eV from measured ones on average, and anion vacancies' 0.6 eV; formation energies were 0.5 eV off for Schottky and Frenkel pairs, nearly all in halides, and a like calculation of neutral oxygen vacancies was 0.8 eV off."}, "notes": ["Charges from +2 to 0 were calculated, in a supercell of 48 atoms whose images lie 11.7 Å apart. There, at one mean-value k-point, away from Γ, VASP relaxed eleven defect structures with PBEsol, and then, with r²SCAN+rVV10, the best at each charge that the defect held. A relaxation stops, often at its first step in the second functional, once it is predicted to gain under 4 meV more in the first or 8 meV in the second, and that gain is counted. One that runs out of steps may have up to 50 meV left. The size correction (after Kumagai and Oba) uses a static permittivity of 10.6 to 10.8 by axis. Of two sites it is on the one that is lowest at a charge of +2, by 0.00 eV in PBEsol. Its other charges were started only there, and on another site its levels may differ.", "The remaining notes are on the crystal's structure and ground state.", "r²SCAN+rVV10 puts Cu's and Ag's filled d levels too high, so such a compound's gap is typically 0.6 to 1.1 eV too narrow, and can close.", "With spin–orbit coupling a gap in r²SCAN+rVV10 is usually too narrow, so it needn't be nearer the real one than the gap without."], "caution": "Some of these results are doubtful; see the notes after them.", "values": {"host_band_gap_eV": 1.64, "stable_charges": [2, 0], "further_charges_may_be_stable": true, "transition_levels": [{"charges": "+2/0", "above_valence_band_eV": 0.66, "below_conduction_band_eV": 0.98}], "formation_energy_with_fermi_level_at_valence_band_top_eV": {"+2": -0.01, "+1": 0.66, "0": 1.31}, "formation_energy_with_fermi_level_in_mid_gap_eV": 1.31, "growth_for_these_energies": {"favours_the_defect": "most", "chemical_potentials_from_elements_at_0_K_eV": {"Ga": -0.46, "Ag": 0.0}, "in_equilibrium_with": ["solid AgAlTe₂ from the Materials Project", "solid GaTe from the Materials Project"]}, "opposite_growth": {"chemical_potentials_from_elements_at_0_K_eV": {"Ga": -1.08, "Ag": -0.12}, "in_equilibrium_with": ["elemental Te", "solid AgAlTe₂ from the Materials Project", "solid Ag₂Te from the Materials Project"], "adds_to_formation_energy_eV": 0.5}, "capture_of_a_carrier": {"charge_before": 2, "captures": "electron", "zero_phonon_line_eV": 0.97, "relaxation_energy_eV": 0.26, "mean_phonon_energy_meV": 17, "huang_rhys_factor": 15.6, "classical_barrier_to_nonradiative_capture_eV": 0.48, "emission_peak_if_radiative_eV": 0.7, "emission_width_at_300_K_eV": 0.28}}, "structure": {"cell": {"a": 6.339, "c": 12.021}, "sites": [["Ag", "2a", 0, 0, 0], ["Ag", "2c", 0, 0.5, 0.25], ["Ga", "2b", 0, 0, 0.5], ["Al", "2d", 0, 0.5, 0.75], ["Te", "8g", 0.2305, 0.25, 0.6254]], "relaxed_in": "r²SCAN+rVV10", "starting_structure": "a calculated one from the Open Quantum Materials Database"}, "ground_state": {"method": "r²SCAN+rVV10", "program": "our DFT code", "energy_above_hull_meV_per_atom": 1, "magnetic_order": "none"}, "notes_on_the_results": {"notes": ["Aligned by the mean electrostatic potential, HSE06's valence-band top lies 0.29 eV below r²SCAN+rVV10's, and its conduction-band bottom 0.18 eV above r²SCAN+rVV10's, whose gap is 1.18 eV with the supercell's settings. These values leave out spin–orbit coupling, which narrows the ground state's gap by 0.17 eV. Unless it is said below, a deep level stays put while those edges move, so its depth changes by that edge's shift.", "The level (+2/0) takes more than one electron at once, but there the charge +1 lies 0.02 eV higher, so near that a negative U isn't shown.", "At a charge of +2, it has 4 Te at 2.68 Å, where Ag had 4 Te at 2.78 Å. At a charge of 0, it has 1 Ag at 2.78 Å, 3 Te at 2.86 to 2.96 Å, 1 Al at 2.97 Å and 1 Ga at 3.14 Å, where Ag had 4 Te at 2.78 Å (of which 1 Te is now 4.62 Å away), and lies 2.1 Å off the site.", "At a charge of +2 the defect can capture an electron from the conduction-band bottom, which frees 0.97 eV. The atoms then move, by 4.7 amu^½ Å in mass-weighted distance, and give 0.26 eV to phonons, so the emission peaks at 0.70 eV. Of that relaxation, 0.05 eV is the correction for the cell's size, mostly for the ions' polarisation beyond it. The motion and its forces are only those within the cell. By the forces that set off that motion, the phonons' mean energy is 17 meV, and so the Huang–Rhys factor is 16. That makes the band 0.16 eV wide at half its height in the cold, and 0.28 eV at 300 K. The two states' parabolas cross 0.48 eV up, which is the classical barrier to capture without light. Any error in HSE06's gap passes into these energies. This capture is at the level (+2/+1), 0.68 eV above the valence-band top and 0.97 eV below the conduction-band bottom. That isn't among the levels above, since the state at a charge of +1 misses being stable by 0.02 eV where it comes nearest. In that state, with one unpaired electron and 46% of the atoms' spin on one Ga and one Te, it has 4 Te at 2.81 to 2.84 Å, where Ag had 4 Te at 2.78 Å. Stiff modes rule the phonons' mean energy, so the Huang–Rhys factor is a lower bound. In our tests in GaN, this method's emission peaks were 0.15 to 0.9 eV too low.", "No run was made at a negative charge, since the search stops where PBEsol shows no level of the defect's own for more electrons, so such a state isn't ruled out.", "With the Fermi level less than 0.01 eV above the valence-band top its energy is below zero, so it would form until it had pushed the Fermi level back.", "At a charge of 0 it has moved so far that it is really an interstitial beside a vacancy. Places off the site weren't searched at a charge of +2, and so small an ion may lie lower at one. Only the nearest neighbours are listed, so longer bonds may be left out."]}, "run_times": {"this_property": ["Our DFT code, r²SCAN single point, 2 runs (8 atoms): 11 s (36 k-points) and 14 s (144 k-points) on 4 vCPUs.", "Our DFT code, r²SCAN single point with band energies, 3 runs (8 atoms): from 9 s (75 k-points, bands at 4 k-points) to 19 s (36 k-points, bands at 62 k-points) on 4 vCPUs (AMD EPYC), summing to 39 s.", "Our DFT code, HSE06 single point with band energies (8 atoms, 75 k-points, bands at 4 k-points): 2.1 min on 16 vCPUs (AMD EPYC).", "Our DFT code, r²SCAN DFPT Γ-point phonons, permittivity and Born charges with their ground state (8 atoms, 5×5×5 k-mesh, 7×7×7 k-mesh for the density and further k-points of its own for the field's response): 86 s on 16 vCPUs (AMD EPYC).", "pydefect, finite-size charge corrections, 10 runs: 2 to 3 s each on 4 vCPUs (Intel Xeon), summing to 21 s.", "Its runs, timed or not, include those on the perfect crystal, and any on an element, but not those behind its hull of competing phases."]}}